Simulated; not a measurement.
{"formula": "C10H6Cl6HgN2", "space_group": "P-4b2", "property": "Bader charges", "method": {"name": "r²SCAN+rVV10, with Bader's analysis of the density", "program": "our DFT code", "known_error": "In our tests on over 100 crystals, our DFT code's and VASP's mean charges of an element differed by 0.01 e in the median, and by about 0.3 e at most, in perchlorates, where our DFT code's match a calculation with all the electrons."}, "notes": ["Sites are numbered by element in the order of the structure's list, and are given only where an element's atoms differ by 0.05 e or more.", "A Bader charge is not an oxidation state: in a salt it's usually smaller, and in an alloy it also counts how the atoms share the space.", "Our own script averages the atoms' charges, and gives any maximum of the density on a bond between two like atoms of a non-metal or metalloid to those atoms.", "The values leave out spin–orbit coupling.", "The remaining notes are on the crystal's structure and ground state.", "The gap in r²SCAN+rVV10 is typically 20 to 30% too narrow, by our tests."], "structure": {"cell": {"a": 13.996, "c": 3.772}, "sites": [["Hg", "2c", 0, 0.5, 0], ["C", "4g", 0.2403, 0.7403, 0], ["C", "8i", 0.0983, 0.292, 0.1089], ["C", "8i", 0.1673, 0.2208, 0.1125], ["N", "4g", 0.38, 0.88, 0], ["H", "4g", 0.1857, 0.6857, 0], ["H", "8i", 0.0256, 0.2792, 0.1963], ["Cl", "4h", 0.0962, 0.5962, 0.5], ["Cl", "8i", 0.1079, 0.8631, 0.7416]], "relaxed_in": "r²SCAN+rVV10", "starting_structure": "a measured one from the Crystallography Open Database"}, "values": {"mean_charges_e": {"Hg": 0.98, "C": 0.28, "N": -1.29, "H": 0.14, "Cl": -0.34}, "charges_of_unlike_sites_e": {"C1": 0.06, "C2": 0.6, "C3": 0.07, "Cl1": -0.6, "Cl2": -0.21}, "mean_basin_volumes_Å3": {"Hg": 18.8, "C": 9.8, "N": 13.3, "H": 5.6, "Cl": 31.1}}, "ground_state": {"method": "r²SCAN+rVV10", "program": "our DFT code", "energy_above_hull_meV_per_atom": 241, "magnetic_order": "none"}, "run_times": {"this_property": ["Our DFT code, r²SCAN+rVV10 single point with Bader charges (50 atoms, 56 k-points): 42 s on 16 vCPUs (AMD EPYC)."]}}